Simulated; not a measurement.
{"formula": "Er2Au2In", "space_group": "P4/mbm", "property": "plasma frequency and Fermi velocity", "method": {"name": "r²SCAN", "program": "Our DFT code and BoltzTraP2 26.3.1", "known_error": "In our tests on 28 metals, its plasma frequencies missed the measured ones by 13% in the median and were mostly too high, most of all in the magnets Fe and FeSn, at 1.7 and 2.6 times the measured."}, "notes": ["BoltzTraP2 interpolated the bands from 1530 irreducible k-points. The sums over the Fermi surface are at 300 K, without spin–orbit coupling. The plasma frequency is Drude's, unscreened. All electrons are taken to have one mean free path λ, which isn't calculated. Correlations that make electrons heavier are left out.", "The remaining notes are on the crystal's structure and ground state.", "Er is calculated as trivalent, with its 4f electrons held in the core, so their moment and levels are left out. Its PAW file is pslibrary's, regenerated with an added f projector that was set by agreement with VASP.", "The ground state's values with spin–orbit coupling are our DFT code's without it, plus the changes that VASP finds in r²SCAN, since our DFT code can't add it with our PAW files that hold 4f electrons in the core."], "structure": {"cell": {"a": 7.861, "c": 3.659}, "sites": [["Er", "4g", 0.1683, 0.6683, 0], ["Au", "4h", 0.3707, 0.8707, 0.5], ["In", "2b", 0, 0, 0.5]], "relaxed_in": "r²SCAN", "starting_structure": "a calculated one from the Materials Project"}, "values": {"plasma_frequency_eV": 4.12, "rms_fermi_velocity_1e5_m_per_s": 5.22, "resistivity_times_mean_free_path_1e-16_ohm_m2": 16.7, "lowest_plasma_frequency_eV": 3.08, "highest_plasma_frequency_eV": 5.65, "resistivity_times_mean_free_path_along_best_axis_1e-16_ohm_m2": 9.14, "resistivity_times_mean_free_path_along_worst_axis_1e-16_ohm_m2": 28.4}, "ground_state": {"method": "r²SCAN", "program": "our DFT code", "energy_above_hull_meV_per_atom": 0, "magnetic_order_without_4f_moments": "none"}, "notes_on_the_results": {"notes": ["The plasma frequency is 3.08 eV in the ab plane and 5.65 along c, with a root mean square of 4.12. On their own k-mesh, these sums have 0.54 states per eV and atom at the Fermi level.", "The resistivity times λ is 28.4 × 10⁻¹⁶ Ω m² in the ab plane and 9.14 along c, with a harmonic mean of 16.7."]}, "run_times": {"this_property": ["Our DFT code, r²SCAN single point with band energies (10 atoms, 192 k-points, bands at 48 k-points): 21 s on 4 vCPUs (AMD EPYC).", "Our DFT code, r²SCAN single point with band energies, 9 runs (10 atoms, 192 k-points): from 10 s (bands at 100 k-points) to 28 s (bands at 765 k-points) on 16 vCPUs (AMD EPYC), summing to 2.9 min.", "BoltzTraP2, band interpolation and Boltzmann transport, 5 runs (10 atoms, 8 bands): from 5 s (48 irreducible k-points) to 21 s (1,530 irreducible k-points) on 4 vCPUs (AMD EPYC), summing to 47 s.", "Together these used 51 vCPU-minutes."]}}